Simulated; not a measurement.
{"formula": "Sr3Mg2Cu2As4", "space_group": "P-3m1", "property": "point defect", "of": {"defect": "Cu on Mg's site"}, "method": {"name": "HSE06 supercell at one k-point, with the atoms held where r²SCAN left them after a search in PBEsol, and corrected for its size", "program": "VASP 6.6.1, with our DFT code for the band gap and the permittivities, and pydefect 0.10.1 for the correction"}, "notes": ["Charges from +1 to −3 were calculated, in a supercell of 77 atoms whose images lie 11.4 Å apart. There, at one mean-value k-point, away from Γ, VASP relaxed 17 defect structures with PBEsol, and then, with r²SCAN, the best at each charge that the defect held. A relaxation stops, often at its first step in the second functional, once it is predicted to gain under 4 meV more in the first or 8 meV in the second, and that gain is counted. One that runs out of steps may have up to 50 meV left. The size correction (after Kumagai and Oba) uses a static permittivity of 15.8 to 16.1 by axis.", "Where Cu has a partly filled d or f shell, its levels are less sure, since its structures and spins come from semilocal functionals, and a hybrid too can misplace such a shell.", "Only the nearest neighbours are listed, so longer bonds may be left out.", "A shallow level's depth isn't the hybrid's own, since the model takes its mass and permittivity from the study in r²SCAN."], "caution": "Some of these results are doubtful; see the notes after them.", "values": {"host_band_gap_eV": 1.0, "stable_charges": [0, -1], "transition_levels": [{"charges": "0/-1", "above_valence_band_eV": 0.02, "below_conduction_band_eV": 0.98, "kind": "shallow acceptor"}]}, "structure": {"cell": {"a": 4.317, "c": 15.979}, "sites": [["Sr", "1a", 0, 0, 0], ["Sr", "2c", 0, 0, 0.265], ["Mg", "2d", "1/3", "2/3", 0.4405], ["Cu", "2d", "1/3", "2/3", 0.867], ["As", "2d", "1/3", "2/3", 0.1325], ["As", "2d", "1/3", "2/3", 0.6113]], "relaxed_in": "r²SCAN", "starting_structure": "a calculated one from the Alexandria database"}, "ground_state": {"method": "r²SCAN", "program": "our DFT code", "energy_above_hull_meV_per_atom": 7, "magnetic_order": "none"}, "notes_on_the_results": {"notes": ["VASP then ran HSE06 on two of the defect's structures and on the perfect cell, with the atoms held. Those are the states that were stable in r²SCAN or might become so, with any other spin that lay lowest in PBEsol but that neither of the two could hold, and the hybrid hasn't tested any other charge. The valence-band top is the perfect cell's highest level, moved by r²SCAN's step from its k-point to the true top, and the gap of 1.0 eV is HSE06's by our DFT code.", "As the Fermi level rises through the gap, the defect's charge goes from 0 to −1. (0/−1) is shallow: no deeper state of its hole was found, and a hydrogen-like model with a calculated band mass of 0.3 free-electron masses binds it by roughly 0.016 eV. No positive state was found to be stable in the gap.", "Counting from the valence-band top, the study from r²SCAN's energies, in the same gap, has (0/−1) shallow, about 0.016 eV from the valence-band top by a hydrogen-like model.", "At a charge of −1, it has 3 As at 2.48 Å and 3 Mg at 3.22 Å, where Mg had 4 As at 2.63 to 2.73 Å and 3 Mg at 3.14 Å (of which 1 As is now 3.32 Å away), and lies 0.4 Å off the site.", "In HSE06 some of the charge is in a band at a charge of 0, so that state is left out.", "These further numbers aren't settled. A state at a charge of 0 isn't counted, since some of the charge is in a band. If it is counted, then by HSE06's own states, at 0 and −1, (0/−1) lies 0.19 eV inside the valence band. The energy of so spread a hole depends on the cell. At its one k-point, the perfect crystal's highest filled level lies 0.38 eV below the valence-band top, and the hole gains up to 0.07 eV by exchange with itself.", "The remaining notes are on the crystal's structure and ground state.", "At its size, the gap in r²SCAN is typically 20 to 40% too narrow, by our tests, and can be under half the real one."], "on_the_method": {"known_error": "This sort of defect wasn't checked systematically, but donors' levels deeper than 0.1 eV were 0.3 eV from measured ones on average, and anion vacancies' 0.5 eV."}}, "run_times": {"this_property": ["Our DFT code, r²SCAN single point (11 atoms, 54 k-points): 9 s on 4 vCPUs (AMD EPYC).", "Our DFT code, HSE06 single point with band energies, 2 runs (11 atoms, 98 k-points, bands at 1 k-point): 71 to 73 s each on 16 vCPUs (AMD EPYC).", "Our DFT code, r²SCAN single point with band energies (11 atoms, 98 k-points, bands at 4 k-points): 9 s on 4 vCPUs (AMD EPYC).", "Our DFT code, r²SCAN DFPT Γ-point phonons, permittivity and Born charges with their ground state (11 atoms, 98 k-points, 242-point k-mesh for the density and further k-points of its own for the field's response): 2.4 min on 16 vCPUs (AMD EPYC).", "pydefect, finite-size charge corrections, 16 runs: 2 to 3 s each on 4 vCPUs, summing to 44 s.", "Its runs, timed or not, include those on the perfect crystal, and the semilocal search for the defect's structures."]}}